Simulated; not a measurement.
{"formula": "K3LiCe2S6", "space_group": "C2/m", "property": "band gap", "method": {"name": "HSE06, without phonons or spin–orbit coupling, but for the values that name the coupling", "program": "dft", "known_error": "In our three tests on gaps that end in an empty f level, HSE06 without spin–orbit coupling lay 0 to 1.1 eV above the measured optical gap."}, "notes": ["Coordinates of k are in the reciprocal axes of the conventional cell.", "The remaining notes are on the crystal's structure and ground state.", "r²SCAN leaves the 4f electron of trivalent Ce at the Fermi level, which can make an insulator a metal. A partly filled 4f shell has several states in r²SCAN, and a calculation can end in one that is up to 0.1 eV per atom above the lowest."], "caution": "The crystal's structure or ground state is in some doubt; see the notes after the results.", "values": {"band_gap_eV": 2.49, "gap_type": "indirect", "valence_top_at": "zone-boundary point k = (0.5, 0.5, 0)", "conduction_bottom_at": "zone-boundary point k = (0, 0, 0.5)", "least_direct_gap_eV": 2.56, "least_direct_gap_at": "Γ", "band_gap_with_spin_orbit_eV": 2.41}, "structure": {"cell": {"a": 7.047, "b": 12.214, "c": 7.568, "beta": 107.9}, "sites": [["K", "2a", 0, 0, 0], ["K", "4g", 0, 0.3404, 0], ["Li", "2d", 0, 0.5, 0.5], ["Ce", "4h", 0, 0.1672, 0.5], ["S", "4i", 0.2226, 0, 0.7006], ["S", "8j", 0.2414, 0.3266, 0.7047]], "relaxed_in": "r²SCAN+rVV10", "starting_structure": "a calculated one from the Alexandria database"}, "ground_state": {"method": "r²SCAN+rVV10", "program": "dft", "energy_above_hull_meV_per_atom": 15, "band_gap_eV": 1.54, "magnetic_order": "none"}, "notes_on_the_results": {"notes": ["The gap with spin–orbit coupling is HSE06's, less the 0.08 eV that the coupling takes from the gap in r²SCAN on this structure.", "The remaining notes are on the crystal's structure and ground state.", "Its Ce comes out tetravalent, with no moment, which is doubtful in a compound without N, O, F or Cl: in our tests Ce was trivalent in all 30 such compounds that had a gap and a measured structure, though most of their formulas ask for that. So the real crystal, if it exists, may have moments on Ce, and then a narrower gap or none, whatever the method's usual error."]}, "run_times": {"this_property": ["HSE06 single point with band energies (12 atoms, 36 k-points, bands at 6 k-points): 2.0 min on 16 vCPUs (Intel Xeon).", "r²SCAN single point, 2 runs (12 atoms): 13 s (40 k-points) and 21 s (135 k-points) on 4 vCPUs (Intel Xeon).", "r²SCAN single point with band energies, 2 runs (12 atoms, 40 k-points): 14 s (bands at 64 k-points) and 16 s (bands at 77 k-points) on 16 vCPUs (Intel Xeon).", "r²SCAN single point with band energies (12 atoms, 40 k-points, bands at 17 k-points): 19 s on 4 vCPUs (Intel Xeon).", "r²SCAN+SOC single point with band energies (12 atoms, 40 k-points, with a search for the band edges over many further k-points): 19 s on 16 vCPUs (Intel Xeon).", "Together these used 49 vCPU-minutes.", "Of these, the runs added for a study of the band edges with spin–orbit coupling (methods run: r²SCAN, r²SCAN+SOC) used 17 vCPU-minutes.", "A calculation may also rest on runs that weren't added for it."]}}